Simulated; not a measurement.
{"formula": "UAuSn", "space_group": "P6_3/mmc", "property": "electric field gradients and quadrupole couplings", "method": {"name": "r²SCAN", "program": "dft", "known_error": "These runs use the DFT code's usual PAW data, as the ground state did."}, "notes": ["The gradients are for atoms at rest. Vzz is the tensor's principal value of largest size. A coupling is the size of eQVzz/h, for the isotope's tabulated quadrupole moment Q (Stone, IAEA, INDC(NDS)-0833, 2021).", "Spin–orbit coupling is left out, which can move the gradients at and beside U, Au and Sn. In our tests it moved some heavy elements' by next to nothing, and Bi's in Bi₂Se₃ by over half.", "The gradients are those of the magnetic state, whose order, uneven filling of the orbitals or slight distortion can give a site a gradient or an asymmetry that the structure's symmetry forbids. Where it makes a site's atoms differ, the largest is given. An NQR line leaves out the hyperfine field of that order, which would split it.", "The remaining notes are on the crystal's structure and ground state.", "A partly filled 5f shell has several states in r²SCAN, and a calculation can end in one that is up to 0.1 eV per atom above the lowest, with another gap and another ranking of the magnetic orders. In our tests, r²SCAN's volumes for metals with moments on uranium ran from 4% too small to 7% too large.", "DFT can miss strong correlation in the 5f bands of uranium, so the real states at the Fermi level may be quite different.", "r²SCAN can give a metal moments that are too large, or that the real one lacks, and can choose the wrong order."], "caution": "Some of these results are doubtful; see the notes after them.", "structure": {"cell": {"a": 4.746, "c": 7.564}, "sites": [["U", "2a", 0, 0, 0], ["Au", "2c", "1/3", "2/3", 0.25], ["Sn", "2d", "1/3", "2/3", 0.75]], "relaxed_in": "r²SCAN", "starting_structure": "a calculated one from the Materials Project"}, "values": {"sites": {"U": {"Vzz_1e21_V_per_m2": null}, "Au": {"Vzz_1e21_V_per_m2": 20.3, "asymmetry": 0.06, "Vzz_axis": "along c", "isotope": "197Au", "quadrupole_coupling_size_MHz": 269, "highest_NQR_line_MHz": 135}, "Sn": {"Vzz_1e21_V_per_m2": -3.45, "asymmetry": 0.37}}}, "ground_state": {"method": "r²SCAN", "program": "dft", "energy_above_hull_meV_per_atom": 0, "magnetic_order": "antiferromagnetic"}, "notes_on_the_results": {"notes": ["In 10²¹ V/m², Vzz comes out as −6.01 (asymmetry 0.96) at U. That isn't given as a value, since the f shell may be partly filled, and this calculation can't be relied on for which of its orbitals are filled.", "By Löwdin's projections in the DFT code, Au's d orbitals hold 9.57 electrons, and dxy + dx²−y² − (dxz + dyz)/2 − dz² is −0.10, with z along the axis of Vzz. These counts move charge from anions to cations, so they compare only between sites with like neighbours, and to about 0.03 electron. A positive imbalance makes Vzz more positive, but uneven p orbitals, which aren't counted, often outweigh it.", "The gradient at Au is less sure than the known error says. Those of linear gold(I) were 11 to 38% too small, and those of square-planar gold(III) up to 1.9 mm/s off, most of all where the measured one is near zero.", "At Sn, a coarser mesh of k-points may change the gradient by up to a quarter, or by 0.04 × 10²¹ V/m² where it is small.", "Where the asymmetry is near 1, Vzz's sign and axis say little.", "The remaining notes are on the crystal's structure and ground state.", "The crystal's relaxation moved far from the starting structure.", "The ground state's moments on uranium are the spins alone, without the orbital moments that spin–orbit coupling brings. The real moments on uranium, and their order, may be quite different, and in many such metals they vanish.", "In its magnetic order, a distortion strains the crystal by up to 0.6% and shifts atoms by up to 0.02 Å, which is averaged out in the structure that is given.", "Spin–orbit coupling takes the ground state's density of states at the Fermi level from 0.34 to 0.44 per eV per atom."]}, "run_times": {"this_property": ["r²SCAN single point with electric field gradients (12 atoms, 648 k-points, spin-polarised): 88 s on 16 vCPUs (Intel Xeon).", "r²SCAN single point with electric field gradients on a coarser k-mesh as a check, 2 runs (12 atoms, 320 k-points, spin-polarised): 92 s to 4.4 min each on 16 vCPUs (Intel Xeon).", "r²SCAN single point (12 atoms, 320 k-points, spin-polarised): 56 s on 16 vCPUs (AMD EPYC).", "Together these used 2.2 vCPU-hours."]}}